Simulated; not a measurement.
{"formula": "SrAg2PbCl6", "space_group": "R-3", "property": "spin–orbit splittings at the band edges", "method": {"name": "r²SCAN with spin–orbit coupling", "program": "dft", "known_error": "In our tests on 11 semiconductors with no atom heavier than tellurium, r²SCAN's split-off energies were typically 5% under the measured ones (in Carrier and Wei, arXiv:cond-mat/0403409), while its gaps are usually too narrow, and its spin splittings have had only one test against measurement (Sakano et al., arXiv:1205.3005)."}, "notes": ["The bands, and so the gap, were made self-consistent with spin–orbit coupling, with no atom moved.", "The crystal has an inversion, which with time reversal keeps every level twofold, so no band's spins are split.", "Coordinates of k are in the reciprocal axes of the conventional cell.", "The remaining notes are on the crystal's structure and ground state.", "r²SCAN+rVV10 puts Cu's and Ag's filled d levels too high, so such a compound's gap is typically 1 to 2 eV too narrow, and can close.", "With spin–orbit coupling a gap in r²SCAN+rVV10 is usually too narrow, so it needn't be nearer the real one than the gap without."], "values": {"r²SCAN_gap_without_the_coupling_eV": 3.69, "r²SCAN_gap_with_the_coupling_eV": 3.16, "valence_top_at": "near k = (0.58, −0.19, 0.27)", "conduction_bottom_at": "zone-boundary point k = (0, 0, 1.5)", "valence_spin_splitting_meV": 0, "valence_spin_splitting_coefficient_α_eV_Å": 0, "conduction_spin_splitting_meV": 0, "conduction_spin_splitting_coefficient_α_eV_Å": 0}, "structure": {"cell": {"a": 6.968, "c": 20.257}, "sites": [["Ag", "6c", 0, 0, 0.3234], ["Sr", "3a", 0, 0, 0], ["Pb", "3b", 0, 0, 0.5], ["Cl", "18f", 0.0064, 0.3499, 0.0774]], "relaxed_in": "r²SCAN+rVV10", "starting_structure": "a calculated one from the Alexandria database"}, "ground_state": {"method": "r²SCAN+rVV10", "program": "dft", "energy_above_hull_meV_per_atom": 73, "magnetic_order": "none"}, "notes_on_the_results": {"notes": ["Without the coupling, neither edge is a threefold level that lies clear of the other bands, so no split-off energy is given.", "The remaining notes are on the crystal's structure and ground state.", "The crystal's relaxation began in space group P1 with 10 atoms in the primitive cell, and ended within 0.03 Å of the higher symmetry of space group R-3."]}, "run_times": {"this_property": ["r²SCAN single point (10 atoms, 48 k-points): 21 s on 4 vCPUs (Intel Xeon).", "r²SCAN single point (10 atoms, 168 k-points): 28 s on 16 vCPUs (Intel Xeon).", "r²SCAN single point with band energies, 2 runs (10 atoms, 48 k-points): 14 s (bands at 155 k-points) and 17 s (bands at 68 k-points) on 16 vCPUs (Intel Xeon).", "r²SCAN single point with band energies (10 atoms, 48 k-points, bands at 45 k-points): 31 s on 4 vCPUs (Intel Xeon).", "r²SCAN+SOC single point with band energies (10 atoms, 48 k-points, with a search for the band edges over many further k-points): 27 s on 16 vCPUs (Intel Xeon).", "Together these used 26 vCPU-minutes."]}}